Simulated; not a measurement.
{"formula": "LiErO2", "space_group": "P2_1/c", "property": "lattice thermal conductivity", "of": {"temperature_K": 600}, "method": {"name": "the phonons' Boltzmann equation with three-phonon, four-phonon and isotope scattering, and wave-like tunnelling between branches, on forces from r²SCAN", "program": "Our DFT code, phono3py 4.13 and FourPhonon 1.3, with our own scripts for the force constants", "known_error": "In our test of r²SCAN near 300 K on 7 crystals with such strongly damped phonons, it was typically a factor of 1.4 from the measured value, and mostly too low."}, "notes": ["The conductivity is a mean over directions, for the perfect lattice as it is at 0 K, whether or not that survives to this temperature.", "The force constants were fitted to the forces in 86 randomly displaced supercells, with Born charges found by perturbation theory in our DFT code with r²SCAN.", "The strongest bonds set the cubic forces' share, which says little of a loosely held atom.", "The carriers' medians are weighted by the heat that each mode carries, and that of the free path needn't be the product of the other two. These medians follow whichever modes still carry the heat, so more scattering can raise them.", "Branches are counted from the lowest at each wavevector.", "The phonons' mesh has 567 wavevectors, and a listed mode's share of the heat is that of all its equivalent wavevectors together. The modes nearest Γ also stand for the longer waves that the mesh misses, so their shares, and those of the lowest frequencies, depend on the mesh.", "Tunnelling between branches is in the conductivity, and is left out of the shares of the heat and of the medians.", "The 4f levels of Er, which scatter phonons and hold heat in a real crystal, are left out.", "An element's sites are numbered in the order in which the structure lists them.", "Wavevectors q are in the reciprocal axes of the conventional cell.", "Our tests of these vibrations against measurement had no crystal with a partly filled 4f shell in the core.", "The remaining notes are on the crystal's structure and ground state.", "A real form can lie above another if it is made at high pressure or temperature. DFT can also misrank two forms, as r²SCAN puts rutile above anatase, and hcp Co above bcc.", "Er is calculated as trivalent, with its 4f electrons held in the core, so their moment and levels are left out. Its PAW file is pslibrary's, regenerated with an added f projector that was set by agreement with VASP.", "The gap in r²SCAN is usually too narrow, but the 4f levels that are left out, above all Pr's and Tb's, can really lie inside a wide gap, and make the real one narrower still."], "caution": "Some of these results are doubtful; see the notes after them.", "structure": {"cell": {"a": 6.078, "b": 6.09, "c": 6.158, "beta": 119.01}, "sites": [["Li", "4e", 0.2115, 0.1543, 0.4395], ["Er", "4e", 0.2653, 0.6302, 0.5198], ["O", "4e", 0.0453, 0.6091, 0.7361], ["O", "4e", 0.4906, 0.1692, 0.1596]], "relaxed_in": "r²SCAN", "starting_structure": "a measured one from the Crystallography Open Database"}, "values": {"conductivity_W_per_m_K": 3.0, "conductivity_by_axis_W_per_m_K": {"a": 2.9, "b": 3.0, "c": 2.7}, "principal_conductivities_W_per_m_K": [2.6, 3.0, 3.2], "isotopically_pure_conductivity_W_per_m_K": 3.0, "conductivity_in_100_nm_grains_W_per_m_K": 2.4, "conductivity_by_axis_within_one_100_nm_grain_W_per_m_K": {"a": 2.4, "b": 2.5, "c": 2.2}, "frequency_below_which_heat_is_carried_in_100_nm_grains_cm-1": {"50%": 67, "90%": 310}, "percent_of_heat_by_the_lowest_three_branches_in_100_nm_grains": 66, "lattice_thermal_diffusivity_mm2_per_s": 0.95, "isochoric_heat_capacity_MJ_per_m3_K": 3.12, "heat_carriers": {"median_free_path_nm": 17, "median_speed_km_per_s": 2.7, "median_lifetime_ps": 5.5, "percent_of_heat_capacity_that_carries_half_the_heat": 0.69}, "frequency_below_which_heat_is_carried_cm-1": {"50%": 56, "90%": 256}, "percent_of_heat_by_frequency_cm-1": {"0 to 50": 41, "50 to 100": 35, "100 to 150": 10, "150 to 200": 2, "200 to 250": 2, "250 to 300": 2, "300 to 350": 2, "350 to 400": 1, "over 400": 4}, "percent_of_heat_by_branch": {"1": 21, "2": 30, "3": 23, "4": 3, "5": 3, "6": 2, "7 to 48": 19}, "modes_that_carry_the_most_heat": [{"branch": 3, "at": "q = (1/9, 0, 0)", "equivalent_wavevectors": 2, "frequency_cm-1": 42, "speed_km_per_s": 6.0, "lifetime_ps": 18, "percent_of_heat": 3.6}, {"branch": 2, "at": "q = (1/9, 0, −1/7)", "equivalent_wavevectors": 2, "frequency_cm-1": 25, "speed_km_per_s": 2.9, "lifetime_ps": 46, "percent_of_heat": 2.6}, {"branch": 3, "at": "q = (1/9, 1/9, −1/7)", "equivalent_wavevectors": 4, "frequency_cm-1": 53, "speed_km_per_s": 5.0, "lifetime_ps": 9.5, "percent_of_heat": 2.5}, {"branch": 3, "at": "q = (0, 1/9, 0)", "equivalent_wavevectors": 2, "frequency_cm-1": 35, "speed_km_per_s": 5.5, "lifetime_ps": 16, "percent_of_heat": 2.4}, {"branch": 2, "at": "q = (1/9, 1/9, 0)", "equivalent_wavevectors": 4, "frequency_cm-1": 30, "speed_km_per_s": 3.2, "lifetime_ps": 21, "percent_of_heat": 2.1}, {"branch": 3, "at": "q = (1/9, 1/9, 0)", "equivalent_wavevectors": 4, "frequency_cm-1": 52, "speed_km_per_s": 5.3, "lifetime_ps": 7.2, "percent_of_heat": 1.9}, {"branch": 2, "at": "q = (0, 1/9, 1/7)", "equivalent_wavevectors": 4, "frequency_cm-1": 34, "speed_km_per_s": 3.1, "lifetime_ps": 19, "percent_of_heat": 1.9}, {"branch": 1, "at": "q = (0, 1/9, 0)", "equivalent_wavevectors": 2, "frequency_cm-1": 18, "speed_km_per_s": 2.9, "lifetime_ps": 46, "percent_of_heat": 1.8}], "heat_capacity_weighted_anharmonic_linewidth_percent_of_frequency": 6.9, "cubic_forces_at_classical_thermal_displacements_percent_of_harmonic": 24, "four_phonon_percent_of_heat_carrying_phonons_scattering": 9, "tunnelling_percent_of_conductivity": 21}, "ground_state": {"method": "r²SCAN", "program": "our DFT code", "energy_above_hull_meV_per_atom": 13, "magnetic_order_without_4f_moments": "none"}, "notes_on_the_results": {"notes": ["The direction of the lowest principal value lies 18° from c.", "The conductivity would be 8% higher without four-phonon scattering, and unchanged in the relaxation-time approximation.", "Our own correction for the longest sound waves, which phono3py's mesh samples poorly, gives 11% of the conductivity.", "The grains' walls are taken to scatter every phonon. The conductivity in grains includes 0.63 W/(m K) of tunnelling, which was calculated again with the walls' scattering added to the modes' widths. The values by axis within one grain include tunnelling.", "Tunnelling isn't calculated again for the mean values without four-phonon scattering and with one isotope of each element, but is held at 0.63 W/(m K).", "By the fitted force constants, the lowest optical mode at Γ is 89 cm⁻¹, with 80% of its kinetic energy on Er and 15% on O (13% on O2); and the lowest mode of the waves that double the cell, at q = (1/2, 0, 1/2), is 64 cm⁻¹, with 86% of its kinetic energy on Er. A mode can be low because its atoms are heavy, so these shares needn't show which atom is held most loosely.", "At 600 K its phonons are strongly damped. Heat then also shifts their frequencies, which is left out, and can change the value by a third or more.", "A separate calculation of its harmonic spectrum, by frozen waves, found no imaginary mode at its own wavevectors.", "The remaining notes are on the crystal's structure and ground state.", "The crystal lies 13 meV per atom above another structure of this formula, one built by analogy with a form of LiDyO₂, in space group Pnma."]}, "run_times": {"this_property": ["Drawing of randomly displaced supercells: 2 s on 4 vCPUs (AMD EPYC).", "Our DFT code, r²SCAN single point, 54 runs: from 7 s (80 atoms, 4 k-points) to 14 s (64 atoms, 2×2×2 k-mesh) on 16 vCPUs (AMD EPYC), summing to 9.3 min.", "Our DFT code, r²SCAN single point, 36 runs: from 6 s (48 atoms, 4 k-points) to 25 s (64 atoms, 4 k-points) on 4 vCPUs (AMD EPYC), summing to 9.1 min.", "Our DFT code, r²SCAN DFPT permittivity and Born charges with their ground state (16 atoms, 48 k-points, 4×4×4 k-mesh for the field's response in a reduced basis, 128-point k-mesh for the sum of the electric susceptibility): 91 s on 16 vCPUs (AMD EPYC).", "phono3py and FourPhonon, phonon Boltzmann transport with three-phonon scattering and randomly sampled four-phonon processes, after a fit of force constants to given forces (16 atoms, 567 three-phonon q-points): 13 min on 16 vCPUs (AMD EPYC).", "Together these used 6.9 vCPU-hours."]}}